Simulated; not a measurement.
{"formula": "CsSCN", "space_group": "Pnma", "property": "relaxed structure and ground state", "method": {"name": "rVV10", "program": "VASP 6.6.1", "in_general": "The crystal is relaxed with density functional theory in VASP, a plane-wave PAW code, using rVV10, a nonlocal van der Waals functional, with spin. DFT starts from a learned potential's guess (PET-MAD or PET-OMat) where that lies near the starting structure, and from the starting structure too where the guess goes far. A few collinear magnetic orders are tried wherever a moment survives, and the relaxation keeps the starting symmetry unless such an order lowers it. All this is at 0 K, for perfectly ordered crystals, without zero-point energy, spin–orbit coupling or a Hubbard U. VASP gives the energies, forces and stresses, and our own optimiser moves the atoms and the cell, with the stress corrected for the finite cutoff."}, "structure": {"cell": {"a": 7.936, "b": 6.193, "c": 8.286}, "sites": [["Cs", "4c", 0.1732, 0.25, 0.1084], ["C", "4c", 0.167, 0.25, 0.5612], ["N", "4c", 0.2825, 0.25, 0.4698], ["S", "4c", 0.0118, 0.25, 0.6922]], "relaxed_in": "rVV10", "starting_structure": "a calculated one from the Materials Project", "before_relaxation": {"space_group": "Pnma", "cell": {"a": 8.129, "b": 6.44, "c": 8.51}, "sites": [["Cs", "4c", 0.1805, 0.25, 0.1048], ["C", "4c", 0.1735, 0.25, 0.5589], ["N", "4c", 0.285, 0.25, 0.4678], ["S", "4c", 0.0241, 0.25, 0.6874]]}}, "values": {"volume_Å3_per_atom": 25.45, "density_g_per_cm3": 3.12, "formation_energy_eV_per_atom": -0.545, "band_gap_eV": 4.12, "least_direct_gap_eV": 4.12, "magnetic_order": "none"}, "notes_on_the_results": {"notes": ["Relaxed CsSCN: space group Pnma, 16 atoms in the primitive cell, 25.45 Å³ per atom, 3.12 g/cm³", "Neighbours: Cs has 4 N (1 at 3.12, 1 at 3.17 and 2 at 3.32 Å), 3 C (2 at 3.37 and 1 at 3.75 Å) and 4 S (1 at 3.66, 1 at 3.68 and 2 at 3.80 Å) [2 more S at 4.04 Å]. C has 1 N at 1.19 Å, 1 S at 1.64 Å (N–C–S 178°) and 2 Cs at 3.37 Å. N has 1 C at 1.19 Å and 4 Cs (1 at 3.12, 1 at 3.17 and 2 at 3.32 Å). S has 1 C at 1.64 Å and 4 Cs (1 at 3.66, 1 at 3.68 and 2 at 3.80 Å).", "Formation energy: −0.545 eV per atom, from bcc Cs (space group Im-3m), graphite (space group P6_3/mmc), N₂ molecules and orthorhombic S₈ (space group Fddd).", "Magnetism: no moments survive from a start with parallel spins.", "Band gap (rVV10): 4.12 eV, direct, at a point near k = (0, 0.17, 0.5). The valence bands are as high at a point near k = (0, 0, 0.42), to within 0.01 eV. Here k is in the reciprocal axes of the conventional cell."]}, "run_times": {"this_calculation": ["VASP, rVV10 single point, 2 runs (16 atoms): 55 s (3×3×3 k-mesh, spin-polarised, light settings) and 69 s (48 k-points) on 32 vCPUs (Intel Xeon).", "The learned potential PET-OMat, finite-difference Hessian to precondition DFT's relaxation (16 atoms): 9 s on 4 vCPUs (Intel Xeon).", "VASP, rVV10 relaxation (16 atoms, 3×3×3 k-mesh, 5 steps): 2.9 min on 32 vCPUs (Intel Xeon).", "VASP, rVV10 single point with band energies (16 atoms, 24 k-points, bands at 54 k-points): 68 min on 32 vCPUs (AMD EPYC).", "Together these used 39 vCPU-hours."]}}